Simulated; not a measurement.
{"series": "A free film of monoclinic (P2₁/c) Hf0.5Zr0.5O2 with (-111) faces, 5 layers of cations thick, at its crystal's own lattice, bare", "what_changes": "the cell, in which a larger one allows more reconstructions", "about": "These values are gathered from the members' own records, and the series may have further members that aren't given here. A pair of members is compared in the methods that have both. The methods disagree on it if two put it in opposite orders, each by more than any stated margin, and it's otherwise too close to tell if one is within that margin. Signs are counted likewise. A percentage is null where the mean size is within the margin. Agreement between methods doesn't show that they're right.", "quantities": [{"quantity": "the mean surface energy of its two faces, in J/m²", "methods_and_checks": ["Single points, in VASP unless another code is named, on r²SCAN+rVV10 structures that the learned potential PET-MAD searched, at 0 K with static nuclei. One-shot HSE06 is HSE06's energy and levels on r²SCAN+rVV10's orbitals, without self-consistency. r²SCAN+rVV10's bare surface energies, as means over Wulff shapes, against 17 measured on oxides, nearly all by calorimetry on powders: 28% off on average (our mark is 25%), and 7 are too large in size; the changes between them are 79% off (mark 50%), and 37 of 49 go the right way. This missed our marks. The measurements disagree too: monoclinic ZrO2 has 3.45 J/m² by its heat of solution (Radha et al., 2009), and 1.93 by that of adsorbing water (Drazin and Castro, 2015). r²SCAN+rVV10's shifts of the outer atoms, against 18 from diffraction on TiO2, Al2O3, MgO and ZnO: 64% off on average (our mark is 40%), and 12 are too large in size; 16 of 18 have the right sign. This missed our marks. A search with twice the effort, from another seed, found a lower form, by over 0.02 J/m², in 0 of 40 bare films that keep their phase. The largest gain was 0.00 J/m², or 0% of their mean surface energy. The records give the forms so found, but a film with no such start may have missed as much."], "members": [{"member": "1×1", "r²SCAN+rVV10": 1.429, "r²SCAN": 1.196, "PBEsol": 1.127, "LDA": 1.342, "one-shot HSE06": 1.082}, {"member": "1×2", "r²SCAN+rVV10": 1.428, "r²SCAN": 1.196, "PBEsol": 1.127, "LDA": 1.341, "one-shot HSE06": 1.08}, {"member": "2×1", "r²SCAN+rVV10": 1.429, "r²SCAN": 1.197, "PBEsol": 1.128, "LDA": 1.343, "one-shot HSE06": 1.083}], "agreement": {"margin": 0.02, "all methods": {"on_each_member's_sign": {"agree": 3, "disagree": 0}, "on_each_pair's_order": {"agree": 0, "disagree": 0, "too_close_to_tell": 3}}, "r²SCAN against r²SCAN+rVV10": {"on_each_member's_sign": {"agree": 3, "disagree": 0}, "on_each_pair's_order": {"agree": 0, "disagree": 0, "too_close_to_tell": 3}, "mean_difference": -0.232, "mean_absolute_difference_as_percent_of_the_mean_size": 16.3, "mean_absolute_difference_in_changes_between_members_as_percent_of_their_mean_size": null}, "PBEsol against r²SCAN+rVV10": {"on_each_member's_sign": {"agree": 3, "disagree": 0}, "on_each_pair's_order": {"agree": 0, "disagree": 0, "too_close_to_tell": 3}, "mean_difference": -0.301, "mean_absolute_difference_as_percent_of_the_mean_size": 21.1, "mean_absolute_difference_in_changes_between_members_as_percent_of_their_mean_size": null}, "LDA against r²SCAN+rVV10": {"on_each_member's_sign": {"agree": 3, "disagree": 0}, "on_each_pair's_order": {"agree": 0, "disagree": 0, "too_close_to_tell": 3}, "mean_difference": -0.0867, "mean_absolute_difference_as_percent_of_the_mean_size": 6.1, "mean_absolute_difference_in_changes_between_members_as_percent_of_their_mean_size": null}, "one-shot HSE06 against r²SCAN+rVV10": {"on_each_member's_sign": {"agree": 3, "disagree": 0}, "on_each_pair's_order": {"agree": 0, "disagree": 0, "too_close_to_tell": 3}, "mean_difference": -0.347, "mean_absolute_difference_as_percent_of_the_mean_size": 24.3, "mean_absolute_difference_in_changes_between_members_as_percent_of_their_mean_size": null}}}, {"quantity": "the film's energy over the compound's usual crystal, in meV per cation", "methods_and_checks": ["Single points, in VASP unless another code is named, on r²SCAN+rVV10 structures that the learned potential PET-MAD searched, at 0 K with static nuclei. One-shot HSE06 is HSE06's energy and levels on r²SCAN+rVV10's orbitals, without self-consistency. r²SCAN+rVV10's bare surface energies, as means over Wulff shapes, against 17 measured on oxides, nearly all by calorimetry on powders: 28% off on average (our mark is 25%), and 7 are too large in size; the changes between them are 79% off (mark 50%), and 37 of 49 go the right way. This missed our marks. The measurements disagree too: monoclinic ZrO2 has 3.45 J/m² by its heat of solution (Radha et al., 2009), and 1.93 by that of adsorbing water (Drazin and Castro, 2015). r²SCAN+rVV10's shifts of the outer atoms, against 18 from diffraction on TiO2, Al2O3, MgO and ZnO: 64% off on average (our mark is 40%), and 12 are too large in size; 16 of 18 have the right sign. This missed our marks. A search with twice the effort, from another seed, found a lower form, by over 0.02 J/m², in 0 of 40 bare films that keep their phase. The largest gain was 0.00 J/m², or 0% of their mean surface energy. The records give the forms so found, but a film with no such start may have missed as much."], "members": [{"member": "1×1", "r²SCAN+rVV10": 392.1, "r²SCAN": 328.3, "PBEsol": 309.2, "LDA": 368.2, "one-shot HSE06": 297.0}, {"member": "1×2", "r²SCAN+rVV10": 392.0, "r²SCAN": 328.3, "PBEsol": 309.1, "LDA": 368.1, "one-shot HSE06": 296.3}, {"member": "2×1", "r²SCAN+rVV10": 392.3, "r²SCAN": 328.5, "PBEsol": 309.5, "LDA": 368.5, "one-shot HSE06": 297.3}], "agreement": {"margin": 3.0, "all methods": {"on_each_member's_sign": {"agree": 3, "disagree": 0}, "on_each_pair's_order": {"agree": 0, "disagree": 0, "too_close_to_tell": 3}}, "r²SCAN against r²SCAN+rVV10": {"on_each_member's_sign": {"agree": 3, "disagree": 0}, "on_each_pair's_order": {"agree": 0, "disagree": 0, "too_close_to_tell": 3}, "mean_difference": -63.8, "mean_absolute_difference_as_percent_of_the_mean_size": 16.3, "mean_absolute_difference_in_changes_between_members_as_percent_of_their_mean_size": null}, "PBEsol against r²SCAN+rVV10": {"on_each_member's_sign": {"agree": 3, "disagree": 0}, "on_each_pair's_order": {"agree": 0, "disagree": 0, "too_close_to_tell": 3}, "mean_difference": -82.9, "mean_absolute_difference_as_percent_of_the_mean_size": 21.1, "mean_absolute_difference_in_changes_between_members_as_percent_of_their_mean_size": null}, "LDA against r²SCAN+rVV10": {"on_each_member's_sign": {"agree": 3, "disagree": 0}, "on_each_pair's_order": {"agree": 0, "disagree": 0, "too_close_to_tell": 3}, "mean_difference": -23.9, "mean_absolute_difference_as_percent_of_the_mean_size": 6.1, "mean_absolute_difference_in_changes_between_members_as_percent_of_their_mean_size": null}, "one-shot HSE06 against r²SCAN+rVV10": {"on_each_member's_sign": {"agree": 3, "disagree": 0}, "on_each_pair's_order": {"agree": 0, "disagree": 0, "too_close_to_tell": 3}, "mean_difference": -95.3, "mean_absolute_difference_as_percent_of_the_mean_size": 24.3, "mean_absolute_difference_in_changes_between_members_as_percent_of_their_mean_size": null}}}, {"quantity": "the film's gap, in eV", "methods_and_checks": ["Single points, in VASP unless another code is named, on r²SCAN+rVV10 structures that the learned potential PET-MAD searched, at 0 K with static nuclei. One-shot HSE06 is HSE06's energy and levels on r²SCAN+rVV10's orbitals, without self-consistency. The crystals' ionisation energies in HSE06, one-shot or self-consistent, against 9 from photoemission on oxides and GaN: 7% off on average (our mark is 10%), and 3 are too large in size; the changes between them are 71% off (mark 50%), and 24 of 27 go the right way. This missed our marks. A search with twice the effort, from another seed, found a lower form, by over 0.02 J/m², in 0 of 40 bare films that keep their phase. The largest gain was 0.00 J/m², or 0% of their mean surface energy. The records give the forms so found, but a film with no such start may have missed as much. One-shot gaps are wider than self-consistent ones by 10% in TiO2, 32% in CeO2, and within 5% of them in our other compounds that had both."], "members": [{"member": "1×1", "r²SCAN+rVV10": 3.98, "one-shot HSE06": 5.18}, {"member": "1×2", "r²SCAN+rVV10": 3.98, "one-shot HSE06": 5.18}, {"member": "2×1", "r²SCAN+rVV10": 3.98, "one-shot HSE06": 5.18}], "agreement": {"margin": 0.05, "one-shot HSE06 against r²SCAN+rVV10": {"on_each_member's_sign": {"agree": 3, "disagree": 0}, "on_each_pair's_order": {"agree": 0, "disagree": 0, "too_close_to_tell": 3}, "mean_difference": 1.2, "mean_absolute_difference_as_percent_of_the_mean_size": 30.2, "mean_absolute_difference_in_changes_between_members_as_percent_of_their_mean_size": null}}}, {"quantity": "the crystal's ionisation energy through the film's faces, as their mean, in eV", "methods_and_checks": ["Single points, in VASP unless another code is named, on r²SCAN+rVV10 structures that the learned potential PET-MAD searched, at 0 K with static nuclei. One-shot HSE06 is HSE06's energy and levels on r²SCAN+rVV10's orbitals, without self-consistency. The crystals' ionisation energies in HSE06, one-shot or self-consistent, against 9 from photoemission on oxides and GaN: 7% off on average (our mark is 10%), and 3 are too large in size; the changes between them are 71% off (mark 50%), and 24 of 27 go the right way. This missed our marks. A search with twice the effort, from another seed, found a lower form, by over 0.02 J/m², in 0 of 40 bare films that keep their phase. The largest gain was 0.00 J/m², or 0% of their mean surface energy. The records give the forms so found, but a film with no such start may have missed as much. One-shot gaps are wider than self-consistent ones by 10% in TiO2, 32% in CeO2, and within 5% of them in our other compounds that had both."], "members": [{"member": "1×1", "r²SCAN+rVV10": 7.21, "one-shot HSE06": 7.94}, {"member": "1×2", "r²SCAN+rVV10": 7.21, "one-shot HSE06": 7.94}, {"member": "2×1", "r²SCAN+rVV10": 7.21, "one-shot HSE06": 7.94}], "agreement": {"margin": 0.05, "one-shot HSE06 against r²SCAN+rVV10": {"on_each_member's_sign": {"agree": 3, "disagree": 0}, "on_each_pair's_order": {"agree": 0, "disagree": 0, "too_close_to_tell": 3}, "mean_difference": 0.73, "mean_absolute_difference_as_percent_of_the_mean_size": 10.1, "mean_absolute_difference_in_changes_between_members_as_percent_of_their_mean_size": null}}}, {"quantity": "the mean surface stress, in N/m", "methods_and_checks": ["Single points, in VASP unless another code is named, on r²SCAN+rVV10 structures that the learned potential PET-MAD searched, at 0 K with static nuclei. One-shot HSE06 is HSE06's energy and levels on r²SCAN+rVV10's orbitals, without self-consistency. It hasn't been checked against measurements. A search with twice the effort, from another seed, found a lower form, by over 0.02 J/m², in 0 of 40 bare films that keep their phase. The largest gain was 0.00 J/m², or 0% of their mean surface energy. The records give the forms so found, but a film with no such start may have missed as much."], "members": [{"member": "1×1", "r²SCAN+rVV10": 3.01}, {"member": "1×2", "r²SCAN+rVV10": 3.01}, {"member": "2×1", "r²SCAN+rVV10": 3.03}]}]}